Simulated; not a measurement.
{"material": "amorphous SiO₂/largely crystalline HfO₂ with an oxide layer of 50% Tc and 50% Yb", "family": "dipole layers between amorphous silica and largely crystalline hafnia", "design": {"dopant": "Tc", "codopant": "Yb", "share": 50}, "added_cations_1e14_per_cm2": {"Tc": 3.63, "Yb": 3.63}, "method": "Learned potentials made this structure. NEP89 quenched the two films, and PET-MAD relaxed them, and then, with every mass set to 25 u, melted the middle of the stack at 5000 K, held it at 3200 K for 4.5 ps, cooled it to 1400 K in 9 ps and then to 100 K, and relaxed it. r²SCAN in VASP at 420 eV (PAW, Γ point, dipole correction) then relaxed it for up to 12 steps, towards 0.12 eV/Å. Atoms tagged 0 stayed where the potentials put them, and those tagged 2 moved as one body. A threshold shift is the vacuum step of a blank, which is the same stack with a layer of HfO₂, less this stack's. The learned potential is poor for open 4f shells, so it melted Lu in place of Yb, and only the DFT relaxation tells the two apart. There Yb is trivalent, with its 4f electrons held in the core, so their levels are left out of the gap. In trials with Tc alone, no chain of bonds joined the silica to the hafnia in 8 of 11 cells. The shift of such a cell is that of two separate faces with the oxide between them, and not of a bonded gate stack. Our DFT code has no PAW file of Eu, Gd or Yb with 4f in the core, so VASP calculated these cells. The undoped ones are our DFT code's.", "check_against_measurements": "This method missed its check: for six elements, differences between mean shifts were 0.32 V off, where 0.25 was allowed and predicting no change gives 0.44. That supports a large change's direction, and not its size. The other quantities are unchecked. No measured shift was compared for Tc. No measured shift was compared for Yb.", "limits": "There is no silicon channel, gate metal or fixed charge, and the layer was put at the interface by hand. The potentials have no explicit long-range electrostatics. PET-MAD's energies favour large dipoles more than r²SCAN's do, so it probably exaggerates differences between layers. The slab's free faces can set its gap. The melt's height is fixed by an assumed volume for each oxide, which the added thickness mostly repeats.", "note": "This is one small glass. Its step scatters from glass to glass by 0.6 to 1.2 V, depending on the layer, so only the mean of many is a prediction. A state's shares are of its weight inside VASP's PAW spheres, and another division would give other shares.", "zero_of_the_shifts": "The blank only adds HfO₂ to HfO₂, which should shift nothing, yet its vacuum step lies 0.26 ± 0.05 V from that of the stack with no layer, for an unknown cause. So the zero of these shifts is unsure by about that much, and those from the blank were mostly more negative than the measured ones.", "r2SCAN": {"vacuum_step_hafnia_less_silica_eV": -1.937, "slab_gap_eV": 0.773, "highest_filled_state_shares": {"O": 0.94, "Si": 0.01, "Hf": 0.0, "Yb": 0.06, "Tc": 0.0}, "lowest_empty_state_shares": {"O": 0.36, "Si": 0.0, "Hf": 0.03, "Yb": 0.01, "Tc": 0.6}, "threshold_shift_V": 0.436, "largest_force_left_eV_per_angstrom": 0.821, "dopants": {"Tc": {"effective_coordination_number": 4.05, "oxygen_bond_angstrom": 1.728, "share_of_its_oxygens_on_Si": 0.12, "share_of_its_oxygens_on_Hf": 0.35}, "Yb": {"effective_coordination_number": 5.55, "oxygen_bond_angstrom": 2.211, "share_of_its_oxygens_on_Si": 0.4, "share_of_its_oxygens_on_Hf": 0.45}}, "Si_O_Si_bridges": 42, "oxygens_on_one_Si": 12, "O_O_bonds": 0}, "structure_from_the_learned_potentials": {"cell_angstrom": [10.5, 10.5, 31.0], "elements": "O Si O O O O Si O O O Si O O O Si O O Si O Si O Si O O O Si O Si Si O Si Si O O O O Si O O O O O Si O O O O O Si Si Si Si O O O O O O O O Si O O Si Si Si O O Si O Si O O Hf O Hf Hf Hf Hf O Hf O Hf Hf O O Hf O Hf O Hf O Hf O O Hf O O O Hf O Hf O O O O O O O O O O Hf O O O O O O O O O O O Hf Hf Hf O Hf O O Hf O O O O Hf O Hf O Hf O O O O O O O O Yb Yb O O O O Tc O Yb Tc Tc O O Tc O O O O O O Yb O O", "tags": "0101000010011010010001010111010000100011110111101101010110111110100100111122112212211212121122221111122122211221212221111222122111121211122221211111111111111111111111111111", "positions_angstrom": [[2.121, 7.28, 5.325], [6.388, 8.695, 10.057], [10.264, 1.556, 8.06], [9.692, 1.055, 17.757], [2.691, 8.242, 7.815], [8.355, 8.876, 6.88], [4.831, 10.38, 6.209], [0.05, 10.174, 6.1], [0.52, 0.085, 13.641], [6.27, 8.581, 8.448], [0.687, 0.964, 6.837], [3.381, 0.084, 12.664], [1.602, 2.977, 9.894], [10.127, 7.461, 5.696], [2.476, 6.4, 11.122], [0.096, 8.623, 8.112], [5.405, 4.219, 6.475], [5.289, 5.835, 10.257], [1.073, 3.748, 7.665], [0.381, 2.865, 8.819], [3.674, 9.359, 5.631], [9.447, 2.615, 11.381], [3.021, 3.514, 5.802], [5.524, 7.395, 10.647], [0.8, 4.905, 5.341], [7.177, 6.919, 14.031], [7.411, 5.43, 13.462], [6.025, 3.301, 18.383], [0.868, 6.426, 5.909], [6.141, 7.03, 17.789], [1.425, 3.586, 6.09], [3.498, 0.993, 8.432], [4.831, 1.484, 5.735], [4.603, 10.494, 7.801], [5.694, 9.82, 10.914], [6.742, 6.724, 6.718], [9.913, 8.779, 6.65], [4.023, 2.496, 8.034], [3.468, 0.803, 10.008], [1.631, 5.102, 11.679], [5.653, 7.426, 13.806], [8.263, 3.532, 11.954], [6.857, 8.356, 6.962], [1.224, 5.346, 15.767], [2.704, 3.498, 19.537], [9.604, 3.138, 9.818], [6.467, 5.033, 10.992], [1.055, 6.288, 7.528], [4.911, 5.908, 17.481], [7.794, 5.066, 11.925], [1.317, 7.613, 8.418], [8.792, 7.887, 11.718], [0.813, 2.128, 5.687], [1.251, 0.356, 11.146], [2.126, 0.716, 7.579], [1.579, 7.1, 9.92], [2.789, 2.491, 12.017], [6.137, 9.443, 5.966], [9.301, 1.01, 11.654], [7.936, 8.448, 10.462], [2.742, 0.937, 11.44], [0.279, 3.048, 12.193], [9.103, 7.414, 17.787], [5.452, 5.758, 7.088], [0.001, 10.44, 12.127], [3.242, 7.932, 6.297], [4.287, 6.706, 6.482], [3.776, 5.522, 10.642], [4.372, 2.923, 6.491], [5.309, 5.519, 8.695], [1.636, 3.503, 11.448], [8.87, 6.242, 11.456], [2.102, 5.837, 20.505], [9.467, 5.567, 20.981], [2.524, 3.454, 23.654], [4.275, 4.869, 24.14], [2.362, 8.845, 17.049], [6.041, 5.459, 21.028], [4.274, 10.116, 24.153], [6.029, 5.981, 23.859], [6.175, 8.963, 21.467], [9.523, 3.451, 23.658], [0.774, 4.866, 24.14], [2.552, 0.12, 21.31], [5.512, 10.207, 16.696], [2.524, 0.729, 23.857], [9.406, 8.867, 21.511], [4.273, 8.742, 25.625], [2.687, 2.123, 18.046], [7.77, 3.493, 25.612], [4.997, 0.04, 18.481], [5.837, 4.558, 17.315], [9.525, 2.2, 25.241], [2.524, 8.702, 23.67], [4.271, 3.497, 25.61], [0.776, 10.114, 24.153], [4.335, 4.796, 21.983], [1.815, 7.261, 18.183], [10.386, 7.198, 21.294], [3.142, 7.422, 19.866], [10.199, 4.828, 19.272], [7.776, 4.866, 24.143], [0.774, 6.3, 25.67], [7.836, 10.083, 22.081], [4.275, 1.058, 25.67], [6.022, 3.456, 23.656], [6.022, 8.704, 23.67], [0.866, 3.013, 17.739], [7.774, 4.929, 21.962], [0.775, 1.056, 25.671], [0.777, 3.495, 25.61], [6.291, 9.926, 19.763], [2.525, 7.447, 25.249], [5.041, 7.306, 20.854], [7.78, 6.3, 25.673], [9.524, 0.723, 23.862], [6.027, 0.729, 23.859], [2.089, 8.918, 20.554], [0.466, 4.345, 21.964], [4.172, 1.724, 15.077], [0.435, 10.476, 21.999], [9.526, 5.979, 23.855], [9.523, 8.7, 23.668], [4.274, 6.302, 25.669], [10.333, 2.132, 22.013], [7.773, 10.114, 24.155], [6.025, 2.204, 25.24], [3.359, 4.716, 14.079], [2.52, 4.092, 21.391], [9.474, 9.474, 19.482], [7.732, 5.767, 19.359], [2.525, 2.205, 25.239], [4.354, 10.07, 22.001], [2.523, 5.981, 23.854], [1.732, 2.094, 21.51], [8.113, 7.974, 13.203], [9.46, 3.094, 18.467], [7.775, 1.055, 25.675], [9.526, 7.447, 25.249], [0.775, 8.742, 25.625], [6.026, 7.45, 25.251], [3.892, 8.806, 18.361], [7.77, 8.741, 25.626], [3.196, 0.768, 19.523], [7.997, 9.617, 16.981], [0.265, 9.223, 16.825], [9.469, 2.377, 20.346], [2.348, 0.427, 16.963], [3.999, 5.793, 18.783], [2.344, 0.436, 14.566], [4.601, 8.769, 12.414], [7.394, 6.988, 15.655], [5.983, 1.982, 13.059], [3.219, 3.851, 16.846], [4.144, 6.558, 16.258], [2.372, 4.168, 15.302], [5.762, 9.96, 14.097], [5.34, 8.318, 15.765], [5.752, 1.188, 14.507], [7.885, 6.277, 17.587], [7.753, 7.629, 21.295], [7.013, 1.705, 15.496], [9.445, 9.853, 17.766], [2.927, 7.545, 12.112], [4.889, 2.142, 18.111], [1.614, 2.706, 14.824], [5.828, 3.911, 19.872], [3.161, 8.976, 15.277], [7.51, 2.718, 18.233], [1.711, 5.125, 18.381], [8.659, 4.832, 17.042], [10.066, 8.886, 11.785]]}, "structure_after_r2SCAN": {"cell_angstrom": [10.5, 10.5, 31.0], "elements": "O Si O O O O Si O O O Si O O O Si O O Si O Si O Si O O O Si O Si Si O Si Si O O O O Si O O O O O Si O O O O O Si Si Si Si O O O O O O O O Si O O Si Si Si O O Si O Si O O Hf O Hf Hf Hf Hf O Hf O Hf Hf O O Hf O Hf O Hf O Hf O O Hf O O O Hf O Hf O O O O O O O O O O Hf O O O O O O O O O O O Hf Hf Hf O Hf O O Hf O O O O Hf O Hf O Hf O O O O O O O O Yb Yb O O O O Tc O Yb Tc Tc O O Tc O O O O O O Yb O O", "tags": "0101000010011010010001010111010000100011110111101101010110111110100100111122112212211212121122221111122122211221212221111222122111121211122221211111111111111111111111111111", "positions_angstrom": [[2.121, 7.28, 5.325], [6.302, 8.738, 10.044], [10.264, 1.556, 8.06], [8.701, 1.46, 17.676], [2.691, 8.242, 7.815], [8.355, 8.876, 6.88], [4.831, 10.38, 6.209], [0.05, 10.174, 6.1], [0.312, 0.366, 13.614], [6.27, 8.581, 8.448], [0.687, 0.964, 6.837], [3.155, 0.086, 12.635], [1.564, 2.999, 9.932], [10.127, 7.461, 5.696], [2.4, 6.406, 11.13], [0.096, 8.623, 8.112], [5.405, 4.219, 6.475], [5.204, 5.878, 10.239], [1.073, 3.748, 7.665], [0.381, 2.865, 8.819], [3.674, 9.359, 5.631], [9.309, 2.722, 11.343], [3.021, 3.514, 5.802], [5.406, 7.452, 10.628], [0.8, 4.905, 5.341], [6.818, 7.07, 14.051], [7.098, 5.576, 13.498], [5.125, 3.807, 18.422], [0.868, 6.426, 5.909], [5.581, 7.53, 17.482], [1.425, 3.586, 6.09], [3.498, 0.993, 8.432], [4.831, 1.484, 5.735], [4.603, 10.494, 7.801], [5.605, 9.871, 10.892], [6.742, 6.724, 6.718], [9.913, 8.779, 6.65], [4.023, 2.496, 8.034], [3.35, 0.812, 10.01], [1.566, 5.118, 11.721], [5.288, 7.566, 13.979], [8.175, 3.664, 11.99], [6.857, 8.356, 6.962], [0.334, 5.723, 15.519], [1.79, 4.049, 19.526], [9.568, 3.203, 9.785], [6.387, 5.122, 11.008], [1.055, 6.288, 7.528], [4.229, 6.515, 17.603], [7.648, 5.175, 12.009], [1.317, 7.613, 8.418], [8.595, 7.999, 11.818], [0.813, 2.128, 5.687], [1.04, 0.396, 11.093], [2.126, 0.716, 7.579], [1.527, 7.114, 9.93], [2.594, 2.451, 12.108], [6.137, 9.443, 5.966], [9.098, 1.12, 11.595], [7.838, 8.483, 10.482], [2.546, 0.935, 11.399], [0.139, 3.104, 12.185], [8.687, 7.638, 17.823], [5.452, 5.758, 7.088], [-0.208, 10.583, 12.124], [3.242, 7.932, 6.297], [4.287, 6.706, 6.482], [3.697, 5.538, 10.63], [4.372, 2.923, 6.491], [5.309, 5.519, 8.695], [1.522, 3.526, 11.481], [8.754, 6.356, 11.651], [1.13, 6.353, 20.424], [8.464, 6.062, 21.018], [1.476, 4.066, 23.637], [3.226, 5.48, 24.123], [1.758, 9.182, 16.957], [4.911, 6.038, 20.972], [3.226, 10.727, 24.136], [4.98, 6.592, 23.843], [5.102, 9.619, 21.471], [8.475, 4.062, 23.641], [-0.274, 5.477, 24.123], [1.504, 0.665, 21.297], [4.95, 10.556, 16.792], [1.476, 1.34, 23.84], [8.309, 9.409, 21.496], [3.225, 9.353, 25.608], [1.8, 2.627, 18.08], [6.722, 4.104, 25.596], [4.061, 0.578, 18.376], [4.956, 5.066, 17.349], [8.477, 2.811, 25.225], [1.475, 9.314, 23.653], [3.223, 4.108, 25.594], [-0.273, 10.725, 24.136], [3.289, 5.352, 21.963], [1.102, 7.642, 18.115], [9.298, 7.727, 21.329], [2.196, 7.978, 19.909], [9.24, 5.175, 19.388], [6.728, 5.478, 24.126], [-0.274, 6.912, 25.654], [6.809, 10.686, 22.09], [3.227, 1.669, 25.653], [4.973, 4.067, 23.639], [4.974, 9.315, 23.653], [-0.067, 3.394, 17.78], [6.718, 5.598, 21.913], [-0.273, 1.668, 25.655], [-0.271, 4.106, 25.594], [5.239, 10.584, 19.787], [1.476, 8.059, 25.232], [3.953, 7.954, 21.074], [6.732, 6.911, 25.657], [8.476, 1.334, 23.845], [4.978, 1.34, 23.843], [1.09, 9.444, 20.546], [-0.537, 4.924, 21.984], [4.016, 2.059, 14.833], [-0.599, 11.048, 21.997], [8.478, 6.59, 23.839], [8.474, 9.311, 23.652], [3.226, 6.913, 25.652], [9.32, 2.651, 22.045], [6.725, 10.725, 24.138], [4.977, 2.816, 25.224], [2.825, 5.279, 14.295], [1.489, 4.624, 21.373], [8.554, 9.901, 19.422], [6.894, 6.332, 19.221], [1.477, 2.816, 25.222], [3.297, 10.71, 22.018], [1.475, 6.592, 23.838], [0.701, 2.659, 21.488], [7.7, 8.143, 13.194], [8.535, 3.465, 18.499], [6.727, 1.666, 25.658], [8.478, 8.058, 25.232], [-0.274, 9.353, 25.608], [4.978, 8.061, 25.234], [3.022, 9.326, 18.476], [6.722, 9.352, 25.61], [2.155, 1.32, 19.541], [7.436, 9.746, 16.777], [-0.306, 9.755, 16.972], [8.456, 2.776, 20.386], [1.94, 0.872, 16.93], [3.61, 6.506, 19.092], [2.104, 0.889, 14.473], [4.423, 8.852, 12.348], [7.215, 7.12, 15.656], [5.822, 2.041, 12.734], [2.266, 4.521, 17.017], [3.304, 7.247, 16.522], [1.665, 4.672, 15.32], [5.418, 10.148, 14.105], [4.737, 8.768, 15.723], [5.539, 1.429, 14.255], [7.344, 6.673, 17.5], [6.669, 8.305, 21.187], [6.804, 1.907, 15.247], [8.713, 10.251, 17.724], [2.812, 7.541, 12.152], [3.967, 2.676, 18.112], [1.21, 3.093, 14.856], [4.984, 4.397, 19.918], [2.685, 9.434, 15.252], [6.586, 3.174, 18.224], [0.649, 5.584, 18.424], [7.98, 5.106, 17.122], [9.846, 9.006, 11.968]]}, "run_times": ["melt and quench of 2 cells with the learned potential PET-MAD, 64 runs (172 atoms): 3,918 to 6,129 s each on 4 vCPUs (AMD EPYC).", "r²SCAN relaxation in VASP, 125 runs (172 atoms): 1,512 to 23,569 s each on 16 vCPUs (AMD EPYC, Intel Xeon).", "HSE06 single point in VASP, 4 runs (172 atoms): 1,584 to 2,868 s each on 16 vCPUs (AMD EPYC).", "r²SCAN relaxation in VASP, with no result as it passed its time limit, 2 runs: 24,004 s each on 16 vCPUs (AMD EPYC)."]}